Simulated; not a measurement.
{"formula": "RbCdScSe3", "space_group": "P2_1/m", "property": "relaxed structure and formation energy", "method": {"name": "r²SCAN+rVV10", "program": "dft"}, "notes": ["A learned potential took the relaxation's first steps, and DFT finished it. No distortion of lower symmetry was looked for, except any that an order of spins or orbitals brings, so the crystal may be unstable against one.", "The hull is built from a list of measured and predicted phases of these elements, in the same method. Most of those were relaxed by a learned potential and then loosely by DFT, which in a few left the potential's cell as it was.", "In our tests the cohesive energies of 22 transition metals missed by 0.4 eV per atom on average, and a compound carries its elements' errors in proportion.", "A label such as Se1 counts that element's sites, in the structure's order.", "The formation energy is relative to bcc Rb, hcp Cd, hcp Sc (ferromagnetic in r²SCAN+rVV10, unlike the real metal; the moments lower that metal by about 40 meV per Sc atom) and trigonal Se.", "Our list of phases has no other structure of this formula, so none was compared.", "The gap in r²SCAN+rVV10 is typically 20 to 30% too narrow, by our tests."], "structure": {"cell": {"a": 8.803, "b": 4.087, "c": 10.075, "beta": 109.71}, "sites": [["Rb", "2e", 0.2262, 0.25, 0.2503], ["Cd", "2e", 0.0833, 0.25, 0.6152], ["Sc", "2e", 0.6685, 0.25, 0.1261], ["Se", "2e", 0.12, 0.25, 0.8791], ["Se", "2e", 0.5268, 0.25, 0.8523], ["Se", "2e", 0.7613, 0.25, 0.4463]], "relaxed_in": "r²SCAN+rVV10", "before_relaxation": {"source": "a calculated one from the Alexandria database", "space_group": "P2_1/m", "cell": {"a": 9.01, "b": 4.135, "c": 10.34, "beta": 110.61}, "sites": [["Rb", "2e", 0.2235, 0.25, 0.2445], ["Cd", "2e", 0.0847, 0.25, 0.615], ["Sc", "2e", 0.6659, 0.25, 0.1262], ["Se", "2e", 0.1259, 0.25, 0.8769], ["Se", "2e", 0.527, 0.25, 0.8553], ["Se", "2e", 0.7627, 0.25, 0.4452]]}}, "values": {"formation_energy_eV_per_atom": -1.446, "energy_above_hull_meV_per_atom": 41, "cohesive_energy_eV_per_atom": 3.86, "band_gap_eV": 2.05, "gap_is_direct": true, "least_direct_gap_eV": 2.05, "density_g_per_cm3": 4.67, "volume_Å3_per_atom": 28.44, "magnetic_order": "none", "dimensions_of_bonding": 3, "is_polar": false, "nearest_neighbours_Å": {"Cd–Se": 2.57, "Sc–Se": 2.62, "Rb–Se": 3.39}, "neighbours": {"Rb": "7 Se at 3.39 to 3.65 Å", "Cd": "4 Se (1 at 2.57, 2 at 2.65 and 1 at 2.77 Å) and 2 Cd at 3.07 Å [CdSe₄ tetrahedron, angles 101 to 112°]", "Sc": "6 Se at 2.62 to 3.05 Å [ScSe₆ octahedron, uneven bonds, angles 82 to 97°]", "Se1": "1 Cd at 2.57 Å, 2 Sc at 2.78 Å and 3 Rb (2 at 3.53 and 1 at 3.54 Å)", "Se2": "3 Sc (1 at 2.62 and 2 at 2.73 Å) and 2 Rb at 3.39 Å", "Se3": "3 Cd (2 at 2.65 and 1 at 2.77 Å), 1 Sc at 3.05 Å and 2 Rb at 3.65 Å"}, "shortest_distances_of_other_pairs_Å": {"Cd–Sc": 3.45, "Sc–Sc": 3.79, "Rb–Cd": 3.99}, "lowest_mixture_of_other_formulas": [{"formula": "RbScSe2", "space_group": "R-3m", "share_of_atoms": 0.667, "formation_energy_eV_per_atom": -1.867, "structure_is_by_analogy": true}, {"formula": "CdSe", "space_group": "P6_3mc", "share_of_atoms": 0.333, "formation_energy_eV_per_atom": -0.726, "structure_is_from": "the Materials Project"}], "energy_above_that_mixture_meV_per_atom": 41}, "notes_on_the_results": {"notes": ["Through its 4 Se, Cd shares edges with 2 Cd and 2 Sc, and corners with 2 Cd (Cd–Se–Cd 101°) and 1 Sc. Through its 6 Se, Sc shares edges with 2 Cd and 4 Sc, and a corner with 1 Cd. That count leaves out Rb.", "No moments survive from a start with parallel spins.", "The band gap is direct, at Γ. The conduction bands are as low at the zone-boundary point k = (0, 0, 0.5), to within 0.01 eV. Here k is in the reciprocal axes of the conventional cell."], "on_the_method": {"known_error": "On compounds with a large volume per atom in our tests, it missed measured formation enthalpies by 0.06 eV per atom and volumes by 1.7% on average. Its competing phases and elements may have used any of our builds. Put on one zero, their energies agreed within 0.13 meV per atom in nine of ten, but about one magnetic run in fifty ended in another state."}}, "run_times": {"relaxation_and_ground_state": ["The learned potential PET-MAD, first guess at the structure, which DFT may not use (12 atoms): 10 s on 4 vCPUs (AMD EPYC).", "r²SCAN+rVV10 single point (12 atoms, 32 k-points, spin-polarised): 22 s on 4 vCPUs (Intel Xeon).", "r²SCAN+rVV10 single point (12 atoms, 120 k-points): 15 s on 16 vCPUs (Intel Xeon).", "r²SCAN+rVV10 relaxation (12 atoms, 32 k-points, 6 steps): 10 s on 16 vCPUs (Intel Xeon).", "r²SCAN+rVV10 single point with band energies, 2 runs (12 atoms, 32 k-points): 13 s (bands at 26 k-points) and 19 s (bands at 89 k-points) on 16 vCPUs (Intel Xeon).", "Together these used 17 vCPU-minutes."]}}